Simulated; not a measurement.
{"formula": "Ca4Ag3F12", "space_group": "Im-3", "property": "phonon spectrum", "method": {"name": "harmonic phonons by finite displacements in r²SCAN", "program": "The DFT code for the forces and phonopy 4.13 for the interpolation, with our own scripts for the force constants and sums", "known_error": "In our tests on crystals that r²SCAN makes magnetic metals, the highest optical frequency at Γ, without any longitudinal shift, was typically 4% from the measured one and at worst 19% (12 crystals), but it gave a stable ferromagnet (hcp Co) a large imaginary mode in two programs."}, "notes": ["The force constants are from frozen waves at 3 distinct wavevectors, on a superlattice that is at least 14 Å across. The softest waves were calculated again with more k-points.", "The electrons are smeared by 0.15 eV, which weakens any anomaly that comes from the Fermi surface.", "The sums over the modes are given whether or not the crystal survives to each temperature, and leave out anharmonicity, thermal expansion, the electrons' part and the spins' part.", "The k-points can move a metal's low modes far: in our tests a denser mesh raised one by half in one metal, and made a large imaginary one real in another.", "The spectrum is that of this magnetic state, and weak moments that the real metal lacks could hide an instability.", "An instability that the Fermi surface causes between the calculated wavevectors could be missed, as could a weak one to a uniform strain.", "The Debye temperature is that of a Debye spectrum with the same mean frequency, and can lie far from the usual one, which rests on the sound waves.", "The dispersion's lines are in the reciprocal axes of the conventional cell, and run from Γ up to the wave that doubles the primitive cell. A point with * is interpolated, which is least sure for the lowest branches, and can make a real mode imaginary.", "The remaining notes are on the crystal's structure and ground state.", "Without a U, r²SCAN can turn an insulating oxide or halide with moments into a metal.", "r²SCAN can give a metal moments that are too large, or that the real one lacks, and can choose the wrong order."], "caution": "Some of these results are doubtful; see the notes after them.", "structure": {"cell": {"a": 8.499}, "sites": [["Ag", "6b", 0, 0.5, 0.5], ["Ca", "8c", 0.25, 0.25, 0.25], ["F", "24g", 0, 0.1914, 0.3156]], "relaxed_in": "r²SCAN", "starting_structure": "a calculated one from the Alexandria database"}, "values": {"has_imaginary_modes": false, "highest_frequency_cm-1": 426, "optical_frequencies_at_gamma_cm-1": [30, 30, 30, 61, 61, 61, 67, 92, 92, 92, 100, 100, 101, 101, 101, 115, 115, 120, 120, 120, 153, 153, 153, 177, 190, 190, 209, 209, 209, 266, 266, 266, 279, 279, 279, 303, 303, 303, 311, 311, 311, 314, 330, 330, 330, 356, 376, 376, 376, 379, 379, 402, 402, 402], "frequencies_at_zone_boundary_cm-1": {"H": [28, 28, 28, 40, 40, 40, 84, 84, 84, 90, 90, 90, 95, 106, 106, 106, 108, 108, 108, 120, 120, 120, 126, 126, 154, 154, 154, 172, 172, 200, 203, 203, 203, 270, 270, 270, 284, 284, 285, 294, 294, 294, 302, 302, 302, 330, 330, 364, 364, 364, 379, 379, 379, 395, 395, 395, 413], "N": [33, 35, 36, 52, 52, 53, 55, 60, 68, 70, 80, 82, 91, 105, 109, 109, 116, 118, 127, 129, 136, 145, 153, 168, 175, 177, 188, 188, 198, 204, 212, 212, 220, 223, 225, 225, 228, 273, 282, 293, 296, 297, 300, 305, 306, 339, 347, 350, 355, 364, 365, 372, 376, 416, 416, 417, 421]}, "dispersion_cm-1": {"(ζ, 0, 0)": {"ζ = 0": [0, 0, 0, 30, 30, 30, 61, 61, 61, 67, 92, 92, 92, 100, 100, 101, 101, 101, 115, 115, 121, 121, 121, 153, 153, 153, 177, 190, 190, 209, 209, 209, 266, 266, 266, 279, 279, 279, 303, 303, 303, 311, 311, 311, 314, 330, 330, 330, 356, 376, 376, 376, 379, 379, 402, 402, 402], "ζ = 1/2*": [32, 33, 36, 41, 42, 53, 63, 64, 67, 74, 75, 88, 89, 99, 105, 106, 106, 114, 125, 126, 128, 136, 142, 143, 157, 172, 182, 183, 196, 199, 216, 218, 222, 223, 225, 270, 272, 281, 286, 292, 293, 304, 304, 305, 310, 330, 348, 348, 349, 366, 373, 375, 379, 401, 410, 410, 415], "ζ = 1": [28, 28, 28, 40, 40, 40, 84, 84, 84, 90, 90, 90, 95, 106, 106, 106, 108, 108, 108, 120, 120, 120, 126, 126, 154, 154, 154, 172, 172, 200, 203, 203, 203, 270, 270, 270, 284, 284, 285, 294, 294, 294, 302, 302, 302, 330, 330, 364, 364, 364, 379, 379, 379, 395, 395, 395, 413]}, "(ζ, ζ, 0)": {"ζ = 0": [0, 0, 0, 30, 30, 30, 61, 61, 61, 67, 92, 92, 92, 100, 100, 101, 101, 101, 115, 115, 121, 121, 121, 153, 153, 153, 177, 190, 190, 209, 209, 209, 266, 266, 266, 279, 279, 279, 303, 303, 303, 311, 311, 311, 314, 330, 330, 330, 356, 376, 376, 376, 379, 379, 402, 402, 402], "ζ = 1/4*": [27, 31, 32, 34, 37, 60, 62, 62, 63, 71, 78, 81, 94, 95, 105, 111, 111, 116, 119, 121, 129, 131, 142, 149, 156, 157, 173, 189, 194, 211, 214, 214, 239, 246, 251, 260, 264, 275, 282, 296, 299, 301, 302, 307, 313, 335, 339, 344, 353, 371, 372, 374, 377, 398, 411, 411, 413], "ζ = 1/2": [33, 35, 36, 52, 52, 53, 55, 60, 68, 70, 80, 82, 91, 105, 109, 109, 116, 118, 127, 129, 136, 145, 153, 168, 175, 177, 188, 188, 198, 204, 212, 212, 220, 223, 225, 225, 228, 273, 282, 293, 296, 297, 300, 305, 306, 339, 347, 350, 355, 364, 365, 372, 376, 416, 416, 417, 421]}, "(ζ, ζ, ζ)": {"ζ = 0": [0, 0, 0, 30, 30, 30, 61, 61, 61, 67, 92, 92, 92, 100, 100, 101, 101, 101, 115, 115, 121, 121, 121, 153, 153, 153, 177, 190, 190, 209, 209, 209, 266, 266, 266, 279, 279, 279, 303, 303, 303, 311, 311, 311, 314, 330, 330, 330, 356, 376, 376, 376, 379, 379, 402, 402, 402], "ζ = 1/2*": [35, 35, 35, 52, 52, 55, 55, 55, 59, 83, 83, 83, 101, 101, 101, 117, 117, 129, 138, 138, 138, 172, 172, 172, 185, 185, 185, 201, 201, 201, 207, 207, 220, 220, 220, 222, 231, 231, 231, 291, 298, 298, 300, 300, 300, 351, 351, 351, 364, 364, 364, 365, 365, 422, 426, 426, 426], "ζ = 1": [28, 28, 28, 40, 40, 40, 84, 84, 84, 90, 90, 90, 95, 106, 106, 106, 108, 108, 108, 120, 120, 120, 126, 126, 154, 154, 154, 172, 172, 200, 203, 203, 203, 270, 270, 270, 284, 284, 285, 294, 294, 294, 302, 302, 302, 330, 330, 364, 364, 364, 379, 379, 379, 395, 395, 395, 413]}}, "density_of_states": {"bin_width_cm-1": 25, "percent_of_modes": [0, 8, 9, 6, 10, 7, 6, 5, 6, 4, 4, 7, 5, 4, 8, 2, 7, 0]}, "mean_frequency_cm-1": 206, "mean_frequency_by_element_cm-1": {"Ag": 95, "Ca": 231, "F": 225}, "debye_temperature_of_the_mean_frequency_K": 395, "widest_gap_cm-1": 13, "branch_groups": [{"branches": 45, "range_cm-1": [0, 317], "kinetic_energy_percent": {"F": 59, "Ca": 21, "Ag": 20}}, {"branches": 12, "range_cm-1": [330, 426], "kinetic_energy_percent": {"F": 80, "Ca": 20}}], "zero_point_energy_meV_per_atom": 38.3, "vibrational_free_energy_meV_per_atom": {"50 K": 37, "100 K": 33, "200 K": 15, "298 K": -13, "600 K": -142, "1000 K": -370}, "vibrational_entropy_J_per_K_mol_atoms": {"50 K": 4.5, "100 K": 11.5, "200 K": 23.3, "298 K": 31.9, "600 K": 48.4, "1000 K": 60.9}, "isochoric_heat_capacity_J_per_K_mol_atoms": {"50 K": 6.9, "100 K": 13.5, "200 K": 20.2, "298 K": 22.5, "600 K": 24.3, "1000 K": 24.7}, "isochoric_specific_heat_at_298_K_J_per_g_K": 0.601, "mean_on_site_force_constant_N_per_m": {"Ag": 102, "Ca": 148, "F": 72}, "rms_displacement_along_one_axis_at_298_K_Å": {"Ag": 0.163, "Ca": 0.106, "F": 0.161}, "rms_displacement_along_one_axis_at_0_K_Å": {"Ag": 0.052, "Ca": 0.05, "F": 0.076}}, "ground_state": {"method": "r²SCAN", "program": "dft", "energy_above_hull_meV_per_atom": 82, "magnetic_order": "ferromagnetic", "kind_of_order_is_decided_in_this_method": false}, "notes_on_the_results": {"notes": ["The zone's boundary is listed only where a wave doubles the cell. The softest mode there has 69% of its kinetic energy on F and 31% on Ca. F moves furthest.", "It's calculated as a metal, without LO–TO splitting, so if the real crystal has a gap, the top of each band of modes may be too low.", "The forces are those of its calculated ferromagnetic order at 0 K.", "The remaining notes are on the crystal's structure and ground state.", "The magnetic order is undecided, since the lowest states are too close to rank with confidence."]}, "run_times": {"this_property": ["r²SCAN single point, 33 runs (spin-polarised): from 14 s (19 atoms, 6×6×6 k-mesh) to 8.3 min (38 atoms, 256 k-points) on 16 vCPUs (AMD EPYC), summing to 95 min.", "phonopy, phonon spectrum and thermal properties from given force constants (19 atoms): 3 s on 4 vCPUs (AMD EPYC).", "phonopy, phonon density of states from given force constants (19 atoms): 2 s on 4 vCPUs (AMD EPYC).", "phonopy, phonon dispersion from given force constants (19 atoms): 2 s on 4 vCPUs (AMD EPYC).", "Together these used 25 vCPU-hours."]}}